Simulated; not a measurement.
{"formula": "SrBiBS4", "space_group": "P2_1/m", "property": "refractive index and optical absorption", "method": {"name": "r²SCAN with spin–orbit coupling, by independent particles, with the shift that would give HSE06's gap without the coupling, and without excitons, local fields or phonons", "program": "dft", "known_error": "In our tests it missed 15 measured gaps of compounds of Tl, Pb or Bi by 0.4 eV on average, mostly too low, and eight refractive indices were 4% too high."}, "notes": ["Each transition is smeared by 0.1 eV, which limits how well an onset is placed.", "Local fields, which are strong in a molecule or a molecular ion, would lower the index most along its bonds, and can halve the birefringence.", "The remaining notes are on the crystal's structure and ground state.", "Without spin–orbit coupling, the gap in r²SCAN of a compound of Pb, Bi or Po can be far wider than the real one, as it is in PbTe and Bi₂Te₃.", "With spin–orbit coupling a gap in r²SCAN is usually too narrow, so it needn't be nearer the real one than the gap without."], "structure": {"cell": {"a": 6.342, "b": 6.348, "c": 8.016, "beta": 107.9}, "sites": [["Sr", "2e", 0.2142, 0.25, 0.4311], ["Bi", "2e", 0.2631, 0.25, 0.9578], ["B", "2e", 0.7151, 0.25, 0.8028], ["S", "2e", 0.89, 0.25, 0.0527], ["S", "2e", 0.9069, 0.25, 0.6513], ["S", "4f", 0.4772, 0.5106, 0.2465]], "relaxed_in": "r²SCAN", "starting_structure": "a calculated one from the Alexandria database"}, "values": {"refractive_index_at_long_wavelengths": 2.82, "electronic_permittivity": 7.93, "refractive_index_at_589_nm": 3.36, "refractive_index_at_589_nm_by_polarisation": {"perpendicular to the ab plane": 3.18, "along a": 3.42, "along b": 3.48}, "birefringence_at_long_wavelengths": 0.094, "birefringence_at_589_nm": 0.302, "abbe_number": null, "onset_of_direct_absorption_at_1_per_μm_eV": 2.22, "onset_above_band_gap_eV": 0.19, "onset_of_direct_absorption_at_10_per_μm_eV": 2.44, "direct_absorption_at_589_nm_per_μm": 0, "efficiency_of_an_ideal_solar_cell_0.5_μm_thick_by_direct_absorption_percent": 16.2}, "ground_state": {"method": "r²SCAN", "program": "dft", "energy_above_hull_meV_per_atom": 40, "magnetic_order": "none"}, "notes_on_the_results": {"notes": ["Every transition is moved up by 0.43 eV, which without the coupling would make the least direct gap 2.58 eV, as in HSE06. The coupling narrows r²SCAN's least direct gap by 0.36 eV, to 1.78 eV, which the shift makes 2.22 eV. It narrows r²SCAN's band gap by 0.39 eV, and the same change turns the 2.42 eV in HSE06 into 2.03 eV.", "All polarisations reach 1 per μm together, at 2.22 eV.", "Up to 9 eV, the mean ε₂, smoothed by 0.1 eV, has peaks of 8.4 at 2.8 eV, 8.6 at 4.9 eV and 8.2 at 5.5 eV.", "The mean index rises by 0.7541 from 656 to 486 nm, for an Abbe number of 3.1, which doesn't count, since the crystal absorbs at or near those wavelengths.", "Sunlight (AM1.5G) offers 13.9 mA/cm² above the band gap of 2.03 eV, of which a film 500 nm thick on a mirror, with no reflection at its front, absorbs 10.2 by direct transitions. With only the radiative loss of a perfect absorber with that gap, a film's efficiency would be 16.2%.", "Without the coupling, by the same functional and shift, absorption would reach 1 per μm at 2.60 eV, which is 0.18 eV above its band gap of 2.42 eV; the spread between polarisations would be 0.39 eV; the index at 589 nm would be 3.01; a film's efficiency would be 9.5%."]}, "run_times": {"this_property": ["r²SCAN single point (14 atoms, 30 k-points): 7 s on 4 vCPUs (AMD EPYC).", "HSE06 single point with band energies (14 atoms, 30 k-points, bands at 12 k-points): 18 s on 16 vCPUs (AMD EPYC).", "r²SCAN+SOC single point with band energies (14 atoms, 30 k-points, with a search for the band edges over many further k-points): 24 s on 16 vCPUs (AMD EPYC).", "r²SCAN+SOC single point with independent-particle optics (14 atoms, 36 k-points, 972-point k-mesh for the optics, 240 bands): 6.0 min on 16 vCPUs (AMD EPYC).", "r²SCAN single point with independent-particle optics (14 atoms, 36 k-points, 972-point k-mesh for the optics, 120 bands): 44 s on 16 vCPUs (AMD EPYC).", "r²SCAN single point with independent-particle optics (14 atoms, 60 k-points, 120 bands, k·p interpolation between the k-points): 60 s on 4 vCPUs (AMD EPYC).", "Together these used 2.0 vCPU-hours."]}}